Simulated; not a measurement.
{"subject": "Segregation of Zn to the coincidence interface of Cu(111) with O-terminated α-quartz SiO2(0001)", "series": ["Guests at the coincidence interface of Cu(111) with O-terminated α-quartz SiO2(0001), in which the guest changes", "Zn at the interfaces of Cu (fcc), in which the other material or the faces that meet changes"], "method": "Plane-wave PAW r²SCAN, at a cutoff of 540 eV, with no spin–orbit coupling, zero-point energy or entropy. The periodic cell has 138 sites and one guest for every 0.66 nm² of the interface, 8.8 Å from its images. Its size is fixed, and its second interface, whose atoms are held, is 14.3 Å away across the Cu. The learned potential PET-MAD proposed forms at the interface from 24 starts, and from more in a second search. r²SCAN relaxed 8 of those forms, mostly the likeliest to be lowest. The perfect crystal, in a cell of 108 sites, was searched likewise. The starts had the guest both on sites and in holes, and an atom that it replaces goes to the perfect crystal. A guest beside a vacancy wasn't tried, and a large one may lie lower there. Nor was it tried on the sites of the SiO2 or inside that, where it may lie lower. Relaxations ran to 0.015 eV/Å, looser than the program's default, on 6 k-points with a Gaussian smearing of 0.25 eV. Each energy is a single point on 36 k-points, at a smearing of 0.15 eV, with a search for lower electronic states, extrapolated to no smearing. In those the program solves a few k-points and interpolates to the rest, which isn't its default, and the search's trials take a coarser mesh. The other cells' meshes are about as dense. The other methods are such single points on r²SCAN's lowest structures, scaled to their own volume of Cu: PBEsol (510 eV, lengths × 0.9964) and RPBE (510 eV, lengths × 1.0269). Neighbours are an element's atoms up to 1.25 times as far as its nearest. A segregation energy is a form's energy less that of the guest's lowest form in the perfect crystal, so a negative one means that the interface binds it. Whether the guest would dissolve or precipitate isn't tested.", "known_errors": "In our tests on 6 cases at interfaces, twice the area moved the lowest segregation energy by 0.04 eV on average (8% of the mean size, and at most 0.11 eV), and the change in the work of separation by 0.07 eV on average (8% of the mean size, and at most 0.18 eV). Harder searches on other potentials found a form over 0.05 eV lower, in the bulk or at the interface, in none of 20 random cases, and on the faces in 4 of 20. None of those tests had a compound wire or SiO2. ", "lab_check": "Too few measurements could be compared to pass or fail our segregation energies at interfaces. Against the only one, a loosely measured enthalpy at Al's interface with Al₂O₃, r²SCAN bound the guest too weakly, by 57% of the measured size.", "clean_interface": {"method": "r²SCAN", "surface_cells_of_wire_and_partner": [4, 1], "angle_between_their_shortest_lattice_vectors_deg": 0.0, "wire_strain_percent": 0, "partner_principal_strains_percent": [2.8, 2.8], "wire_thickness_A": 14.3, "partner_thickness_A": 10.9, "wire_atoms_in_a_full_layer": 12, "wire_atoms_added_at_the_interface": 3, "wires_outer_layers": [{"atoms": 3, "spacing_from_the_partners_first_layer_A": 0.12}, {"atoms": 12, "spacing_from_the_partners_first_layer_A": 2.1}], "pairs_across_the_interface": {"Cu-O": {"shortest_A": 1.81, "within_2.38_A": {"pairs_per_nm2": 18.1, "mean_A": 1.93}}, "Cu-Si": {"shortest_A": 2.73, "within_2.92_A": {"pairs_per_nm2": 9.0, "mean_A": 2.76}}}, "work_of_separation_J_m2": 4.25, "parted_face": "The faces keep the interface's own arrangement or number of atoms, so they aren't both perfect.", "work_of_adhesion_against_a_perfect_face_J_m2": 3.77, "work_of_parting_one_layer_within_the_wire_J_m2": 3.17, "bonds_that_the_partners_bare_face_formed_A": {"O-O": [1.61, 1.61, 1.61]}, "found_by": "learned potentials' searches over translations and the number of the wire's atoms, with the lowest forms relaxed in r²SCAN. The orientation and termination were chosen, and the interface was kept sharp."}, "in_the_perfect_crystal": [{"form": "in place of Cu", "r²SCAN": {"site_without_the_guest": {"neighbours": "12 Cu at a mean 2.53 Å", "Voronoi_volume_A3": 11.4}, "guest_to_neighbours_A": {"Cu": [2.54, 2.54, 2.54, 2.54, 2.54, 2.54, 2.54, 2.54, 2.54, 2.54, 2.54, 2.54]}, "guest_Voronoi_volume_A3": 11.6, "largest_move_of_the_host_A": 0.02, "guest_Bader_charge_e": 0.24}}], "at_the_interface": [{"form": "off its site, 0.8 Å from the plane, towards the SiO2, with one Cu site (the roomiest) left empty 1.9 Å away", "such_places_per_nm2": 4.52, "r²SCAN": {"site_without_the_guest": {"neighbours": "2 O at a mean 1.81 Å and 4 Cu at a mean 2.66 Å", "Voronoi_volume_A3": 13.3}, "guest_off_that_site_A": 1.92, "guest_to_neighbours_A": {"O": [1.92, 1.98, 2.13], "Cu": [2.39, 2.57, 2.87, 2.97]}, "guest_Voronoi_volume_A3": 12.0, "largest_move_of_the_host_A": 0.59, "guest_Bader_charge_e": 1.02, "segregation_energy_eV": -0.42}}, {"form": "in place of Cu, 1.1 Å from the plane", "such_places_per_nm2": 4.52, "r²SCAN": {"site_without_the_guest": {"neighbours": "1 O at a mean 2.03 Å and 10 Cu at a mean 2.58 Å", "Voronoi_volume_A3": 11.7}, "guest_to_neighbours_A": {"O": [2.03], "Cu": [2.52, 2.53, 2.54, 2.56, 2.57, 2.58, 2.61, 2.63, 2.7, 2.91]}, "guest_Voronoi_volume_A3": 12.2, "largest_move_of_the_host_A": 0.07, "guest_Bader_charge_e": 0.52, "segregation_energy_eV": -0.2}}, {"form": "in place of Cu, 1.1 Å from the plane", "such_places_per_nm2": 4.52, "r²SCAN": {"site_without_the_guest": {"neighbours": "1 O at a mean 2.05 Å and 10 Cu at a mean 2.59 Å", "Voronoi_volume_A3": 11.9}, "guest_to_neighbours_A": {"O": [2.04], "Cu": [2.52, 2.54, 2.55, 2.56, 2.57, 2.58, 2.64, 2.67, 2.76, 2.87]}, "guest_Voronoi_volume_A3": 12.4, "largest_move_of_the_host_A": 0.08, "guest_Bader_charge_e": 0.52, "segregation_energy_eV": -0.19}}, {"form": "interstitial, 0.6 Å from the plane, towards the SiO2", "such_places_per_nm2": 4.52, "r²SCAN": {"nearest_site_of_the_clean_cell_A": 1.67, "guest_to_neighbours_A": {"O": [1.94, 2.07, 2.42], "Cu": [2.39, 2.44, 2.56, 2.76, 2.91]}, "guest_Voronoi_volume_A3": 12.3, "largest_move_of_the_host_A": 0.73, "guest_Bader_charge_e": 0.83, "segregation_energy_eV": -0.04}}, {"form": "in place of Cu, 1.4 Å from the plane", "such_places_per_nm2": 4.52, "r²SCAN": {"site_without_the_guest": {"neighbours": "10 Cu at a mean 2.50 Å and 4 O at a mean 3.39 Å", "Voronoi_volume_A3": 12.9}, "guest_to_neighbours_A": {"Cu": [2.46, 2.46, 2.48, 2.49, 2.5, 2.53, 2.55, 2.56, 2.56, 2.61], "O": [3.12, 3.2, 3.58, 3.6]}, "guest_Voronoi_volume_A3": 13.2, "largest_move_of_the_host_A": 0.06, "guest_Bader_charge_e": 0.22, "segregation_energy_eV": -0.03}}, {"form": "in place of Cu, 1.4 Å from the plane", "such_places_per_nm2": 4.52, "r²SCAN": {"site_without_the_guest": {"neighbours": "10 Cu at a mean 2.50 Å and 4 O at a mean 3.39 Å", "Voronoi_volume_A3": 12.8}, "guest_to_neighbours_A": {"Cu": [2.46, 2.46, 2.47, 2.48, 2.51, 2.53, 2.55, 2.55, 2.57, 2.61], "O": [3.13, 3.18, 3.6, 3.6]}, "guest_Voronoi_volume_A3": 13.2, "largest_move_of_the_host_A": 0.06, "guest_Bader_charge_e": 0.23, "segregation_energy_eV": -0.01}}, {"form": "in place of Cu, 3.3 Å from the plane (the tightest site)", "such_places_per_nm2": 4.52, "r²SCAN": {"site_without_the_guest": {"neighbours": "12 Cu at a mean 2.52 Å", "Voronoi_volume_A3": 11.2}, "guest_to_neighbours_A": {"Cu": [2.45, 2.45, 2.5, 2.5, 2.52, 2.53, 2.53, 2.54, 2.54, 2.59, 2.59, 2.64]}, "guest_Voronoi_volume_A3": 11.4, "largest_move_of_the_host_A": 0.03, "guest_Bader_charge_e": 0.27, "segregation_energy_eV": 0.03}}], "lowest_form": {"segregation_energy_eV": {"r²SCAN": -0.42, "PBEsol": -0.45}, "agreement": "The methods agree on the sign. In r²SCAN and PBEsol the interface binds the guest. They span 0.03 eV, or 7% of the largest."}, "cohesion": {"method": "The cell is parted between its two materials by 13 Å of vacuum, with a dipole correction, and relaxed. The change in the work of separation is the guest's energy on the faces less that in its lowest form at the interface (Rice and Wang's measure), so a positive one strengthens it and a negative one embrittles it. This is ideal brittle parting, with no plasticity, and it matters only as far as the guest gathers there. r²SCAN relaxed 6 of the potential's forms on the faces. The two materials stay joined at the cell's second interface.", "lab_check": "This sort missed its lab check, of the sign of a guest's effect on adhesion. With the guest in the lowest form that counted on either face, r²SCAN (in some cases r²SCAN+rVV10) had the right sign in 12 of 13 cases where it lowers a measured adhesion, and in 6 of 11 where it raises one (3 of 11 before we found values on oxides' faces unsound, and stopped counting them). With the guest kept on the wire's face those were 9 of 13 and 9 of 11. Most of the measurements are loose, and a bare face can be far more reactive than a real one.", "doubts": ["The bare oxygen-rich face is far more reactive than a real one, and the lowest way of pairing its oxygens wasn't searched for.", "Some of these results are doubtful; see the notes after them."], "with_the_guest_on_the_face_of_the_wire": {"form": "in place of Cu, in the outermost plane of the face of Cu, which is only of adatoms", "r²SCAN": {"site_without_the_guest": {"neighbours": "5 Cu at a mean 2.42 Å"}, "guest_to_neighbours_A": {"Cu": [2.44, 2.45, 2.48, 2.48, 2.49]}, "largest_move_of_the_host_A": 0.03, "guest_Bader_charge_e": 0.18, "change_in_work_function_eV": -0.02, "segregation_energy_eV": -0.38}, "change_in_work_of_separation_eV_per_guest": {"r²SCAN": 0.04, "PBEsol": 0.05}, "at_this_coverage": {"r²SCAN": {"J_m2": 0.01, "percent_of_the_clean_work": 0.2}}, "agreement": "In r²SCAN and PBEsol the value is within 0.05 eV of zero."}, "with_the_guest_on_the_face_of_the_other_material": "No value is given. That parting may be the easier one.", "notes_on_the_results": {"doubts": ["The clean Cu parts more easily within itself, so this isn't where the joint would break, and its own atoms may also gain by staying on the other face."]}}, "structure": {"about": "The lowest form at the interface, relaxed in r²SCAN, in Å, from the guest outwards. The interface is normal to z.", "cell": [[7.585, 4.379, 0.0], [-7.585, 4.379, 0.0], [0.928, 1.624, 25.148]], "atoms": "Zn 0.00 0.00 0.00; O -0.22 1.91 0.04; O 1.84 0.13 0.73; O -1.08 -0.90 1.60; Cu -1.04 -0.09 -2.15; Cu 1.52 -0.04 -2.07; O -2.81 0.18 -0.02; Cu 0.24 2.11 -1.92; Cu 0.23 -2.16 -2.02; Si -2.64 -1.07 0.95; Si 2.40 -1.29 1.28; Si -0.15 -1.30 2.92; O 1.30 -1.79 2.38; Si -0.20 3.13 1.08; Cu 0.91 -3.33 0.03; O 2.48 -2.40 0.11; Cu 3.30 1.07 0.08; O -2.67 -2.44 0.08; Cu -2.29 2.15 -1.99; Cu -2.30 -2.27 -1.89; O 0.03 0.02 3.83; O -1.18 2.83 2.33; Cu -3.53 -0.03 -1.84; Cu 2.76 -2.23 -1.88; O 1.30 3.43 1.69; Cu 2.75 2.14 -2.07; Cu 0.26 0.70 -4.08; O 3.86 -0.99 1.88; Cu -1.02 -1.54 -4.08; O -3.70 -1.28 2.18; Cu 4.02 -0.07 -2.05; O 1.99 1.82 3.64; O -0.82 -2.54 3.66; Cu 1.55 -1.54 -4.05; Cu -2.28 0.70 -4.06; Si 0.95 1.08 4.65; Si 2.40 3.18 2.86; Cu -0.99 2.89 -3.96; Cu 2.80 0.68 -4.09; O -3.09 1.69 3.75; Cu 1.51 2.86 -4.05; Cu 0.25 -3.70 -4.02; Cu -3.49 -1.48 -3.98; O -0.05 2.16 5.34; Cu 4.04 -1.52 -4.01; Si 4.96 -1.34 3.01; O 1.80 0.29 5.77; Cu 0.29 -0.79 -6.10; Cu -4.76 0.68 -3.98; O 2.45 -2.23 5.39; Cu -0.99 1.42 -6.10; Si -4.19 1.02 4.74; Cu -6.06 -0.08 -2.08; O 5.00 -0.10 4.04; O -5.16 0.02 3.91; Cu 1.56 1.41 -6.13; O -2.68 -2.31 5.47; Cu -2.24 -0.78 -6.11; Cu 5.35 0.69 -3.97; O -3.35 0.23 5.86; Cu 2.82 -0.79 -6.11; Cu 6.59 -0.04 -1.81; Cu -0.98 -2.99 -6.11; Cu 1.55 -2.99 -6.09; Si 2.26 -1.07 6.51; O 6.97 0.07 0.22; Cu 0.28 3.59 -6.09; Cu -3.52 1.41 -6.10; Si -2.82 -1.12 6.56; Si -0.25 3.29 6.49; O -1.38 -0.83 7.22; Cu 4.10 1.41 -6.08; Si 5.89 1.03 4.76; Cu -4.76 -0.79 -6.07; O 1.14 -1.54 7.56; Cu 5.34 -0.78 -6.05; O 1.17 3.54 7.21; O 3.67 -0.81 7.24; O -1.40 2.83 7.54; Cu -0.95 -0.06 -8.16; Cu 1.57 -0.06 -8.18; Si -0.28 -1.31 8.32; Cu 0.30 2.13 -8.17; Cu 0.31 -2.25 -8.16; Cu -2.23 2.14 -8.16; Cu -2.22 -2.25 -8.17; Cu -3.49 -0.06 -8.17; Cu 2.83 -2.25 -8.17; O 3.69 2.79 7.66; O 6.90 0.31 5.80; Cu 4.10 -0.06 -8.15; Si 2.25 3.06 8.32; Si -2.81 3.06 8.32; Cu -0.97 -4.45 -8.17; O 1.77 1.75 9.12; O -0.09 -0.15 9.46; O -0.76 -2.63 9.12; Cu -4.75 -2.25 -8.16; O -3.29 1.75 9.12; Cu -6.01 -0.07 -8.15; Cu 0.31 0.66 -10.24; Cu -0.94 -1.52 -10.23; Cu -2.20 0.66 -10.21; Cu 1.58 -1.53 -10.25; Cu 0.09 1.59 10.48; Cu 2.86 0.66 -10.21; Cu -0.95 2.85 -10.25; O 4.96 -0.15 9.46; O -5.15 -0.15 9.46; Cu 0.33 -3.72 -10.21; Cu -3.47 -1.53 -10.24; Cu 1.30 -0.69 10.83; Cu -1.31 -0.65 10.92; Cu -2.22 -3.72 -10.23; Cu 4.11 -1.52 -10.23; Cu 0.08 -2.87 10.85; Cu -2.45 1.51 10.85; Cu 2.61 1.51 10.85; Cu -4.75 0.66 -10.23; Cu -3.76 -0.69 10.83; Cu -1.23 3.69 10.83; Cu 3.75 -0.65 10.92; Cu 1.22 3.73 10.92; Cu -4.97 1.59 10.48; Cu 5.14 1.59 10.48; Cu -6.00 -1.53 -10.24; Cu 0.33 -0.80 -12.32; Cu 1.61 1.37 -12.25; Cu -0.94 1.36 -12.34; Cu -2.17 -0.78 -12.30; Cu -0.92 -3.01 -12.25; Cu 2.88 -0.78 -12.30; Cu -3.45 1.37 -12.25; Cu 1.59 -3.02 -12.33; Cu -3.47 -3.02 -12.33; Cu -4.73 -0.80 -12.32; Cu 5.38 -0.80 -12.32; Cu -7.23 -0.78 -12.30"}, "notes_on_the_results": {"doubts": ["In RPBE, at the interface, there's no value. Another form or spin state lies over 0.05 eV below r²SCAN's lowest there, in that method."]}, "run_times": ["relaxations with the learned potential PET-MAD, which propose the guest's sites, 3 runs (108 to 138 atoms): 167 to 338 s each on 16 vCPUs (AMD EPYC, Intel Xeon).", "r²SCAN relaxation, 15 runs (108 to 139 atoms): 102 to 957 s each on 8 vCPUs (AMD EPYC, Intel Xeon).", "r²SCAN single point, with a search for lower electronic states, in the DFT code, 2 runs (108 to 138 atoms): 44 s each on one H200.", "r²SCAN single point, with a search for lower electronic states, in the DFT code, 2 runs (108 to 138 atoms): 593 to 839 s each on 16 vCPUs (AMD EPYC, Intel Xeon).", "PBEsol stresses of the perfect crystal, for its lattice, in the DFT code (1 atoms): 4 s on 16 vCPUs (AMD EPYC).", "PBEsol single point, with a search for lower electronic states, in the DFT code, 6 runs (108 to 138 atoms): 25 to 45 s each on one H100.", "PBEsol single point, with a search for lower electronic states, in the DFT code (108 atoms): 24 s on one H200.", "RPBE stresses of the perfect crystal, for its lattice, in the DFT code (1 atoms): 5 s on 16 vCPUs (AMD EPYC).", "RPBE single point, with a search for lower electronic states, in the DFT code, 4 runs (108 to 138 atoms): 24 to 45 s each on one H100.", "RPBE single point, with a search for lower electronic states, in the DFT code, 3 runs (108 to 138 atoms): 30 to 48 s each on one H200.", "r²SCAN single point, with a search for lower electronic states, in the DFT code, 9 runs (138 to 139 atoms): 47 to 82 s each on one H100.", "r²SCAN relaxation (138 atoms): 218 s on 16 vCPUs (AMD EPYC).", "r²SCAN relaxation, 8 runs (138 to 139 atoms): 13 to 21 s each on one H100."]}